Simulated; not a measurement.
{"formula": "Sc6GaTe2", "space_group": "P-62m", "property": "relaxed structure and formation energy", "method": {"name": "r²SCAN", "program": "dft", "known_error": "On compounds other than oxides and halides in our tests, it missed measured formation enthalpies by 0.06 eV per atom and volumes by 1.6% on average. Its competing phases and elements may have used any of our builds. Put on one zero, their energies agreed within 0.13 meV per atom in nine of ten, but about one magnetic run in fifty ended in another state."}, "notes": ["A learned potential took the relaxation's first steps, and DFT finished it. No distortion of lower symmetry was looked for, except any that an order of spins or orbitals brings, so the crystal may be unstable against one.", "The values with spin–orbit coupling rest on a further run, with no atom moved and the spins started along c. All the others leave it out.", "The hull is built from a list of measured and predicted phases of these elements, in the same method. Most of those were relaxed by a learned potential and then loosely by DFT, which in a few left the potential's cell as it was.", "In our tests the cohesive energies of 22 transition metals missed by 0.4 eV per atom on average, and a compound carries its elements' errors in proportion.", "The states at the Fermi level are averaged over about 0.1 eV.", "A label such as Sc1 counts that element's sites, in the structure's order.", "The formation energy is relative to hcp Sc (ferromagnetic in r²SCAN, unlike the real metal; the moments lower that metal by about 40 meV per Sc atom), α-Ga and trigonal Te."], "caution": "Some of these results are doubtful; see the notes after them.", "structure": {"cell": {"a": 7.657, "c": 3.992}, "sites": [["Sc", "3f", 0.3946, 0, 0], ["Sc", "3g", 0.759, 0, 0.5], ["Ga", "1a", 0, 0, 0], ["Te", "2d", "1/3", "2/3", 0.5]], "relaxed_in": "r²SCAN", "before_relaxation": {"source": "a calculated one, made by putting other elements into a structure from the Materials Project or the Crystallography Open Database and relaxing it with the learned potential PET-OMat", "space_group": "P-62m", "cell": {"a": 7.734, "c": 3.937}, "sites": [["Sc", "3f", 0.395, 0, 0], ["Sc", "3g", 0.7555, 0, 0.5], ["Ga", "1a", 0, 0, 0], ["Te", "2d", "1/3", "2/3", 0.5]]}}, "values": {"formation_energy_eV_per_atom": -0.807, "energy_above_hull_meV_per_atom": 12, "cohesive_energy_eV_per_atom": 4.31, "band_gap_eV": 0.0, "states_at_fermi_level_per_eV_per_atom": 0.41, "unenhanced_sommerfeld_coefficient_mJ_per_K2_per_mol_of_atoms": 0.96, "density_g_per_cm3": 4.87, "volume_Å3_per_atom": 22.52, "magnetic_order": "antiferromagnetic", "kind_of_order_is_decided_in_this_method": true, "net_moment_μB_per_formula_unit": 0.0, "formation_energy_with_spin_orbit_eV_per_atom": -0.802, "band_gap_with_spin_orbit_eV": 0.0, "states_at_fermi_level_with_spin_orbit_per_eV_per_atom": 0.41, "dimensions_of_bonding": 3, "is_polar": false, "nearest_neighbours_Å": {"Sc–Ga": 2.72, "Sc–Te": 2.97}, "neighbours": {"Sc1": "1 Ga at 3.02 Å, 4 Te at 3.09 Å and 6 Sc (4 at 3.31 and 2 at 3.43 Å)", "Sc2": "2 Ga at 2.72 Å, 2 Te at 2.97 Å and 8 Sc (2 at 3.20, 4 at 3.31 and 2 at 3.43 Å)", "Ga": "9 Sc (6 at 2.72 and 3 at 3.02 Å) [tricapped trigonal prism]", "Te": "9 Sc (3 at 2.97 and 6 at 3.09 Å)"}, "shortest_distances_of_other_pairs_Å": {"Ga–Ga": 3.99}, "lowest_mixture_of_other_formulas": [{"formula": "Sc8GaTe3", "space_group": "Pm", "share_of_atoms": 0.889, "formation_energy_eV_per_atom": -0.845, "structure_is_by_analogy": true}, {"formula": "Sc2Ga", "space_group": "P6_3/mmc", "share_of_atoms": 0.111, "formation_energy_eV_per_atom": -0.543, "structure_is_by_analogy": true}], "energy_above_that_mixture_meV_per_atom": 5}, "notes_on_the_results": {"notes": ["Through its 4 Te, Sc1 shares edges with 8 Sc, and corners with 16 Sc (Sc–Te–Sc 66 to 140°). Through its 2 Te, Sc2 shares edges with 2 Sc, and corners with 12 Sc (Sc–Te–Sc 66 to 140°). That count leaves out Ga.", "The crystal lies 12 meV per atom above another structure of this formula, one built by analogy with a form of Sc₆AgTe₂, in space group Pnma. That structure has a formation energy of −0.819 eV per atom and 23.3 Å³ per atom, and is listed with 36 atoms in its primitive cell. On its own mesh of k-points, that structure's gap is zero in r²SCAN (a full calculation may find another magnetic order, and a gap that differs by about 1 eV).", "DFT often gives a metal weak moments that the real one lacks, so this one's may not be real.", "With spin–orbit coupling it has no gap, as the last band that the electrons could fill and the next overlap by at least 0.08 eV. Without it there is none, as they overlap by at least 0.08 eV. The two overlaps come from different k-points, so a change in them needn't all be the coupling's. With so many states at the Fermi level, that doesn't mean that it is near a gap."]}, "run_times": {"relaxation_and_ground_state": ["The learned potential PET-MAD, first guess at the structure, which DFT may not use (9 atoms): 11 s on 4 vCPUs (Intel Xeon).", "r²SCAN single point, 10 runs: from 7 s (9 atoms, 225 k-points, light settings) to 99 s (18 atoms, 5×5×5 k-mesh, spin-polarised, light settings) on 4 vCPUs, summing to 4.8 min.", "r²SCAN single point, 4 runs (spin-polarised): from 20 s (9 atoms, 225 k-points, light settings) to 1.7 min (18 atoms, 7×7×7 k-mesh) on 16 vCPUs (AMD EPYC), summing to 2.9 min.", "r²SCAN single point (9 atoms, 637 k-points): 3 s on one H100 GPU.", "r²SCAN relaxation, 4 runs (9 atoms, 250 k-points, spin-polarised): from 47 s (5 steps) to 95 s (7 steps) on 4 vCPUs, summing to 4.9 min.", "r²SCAN relaxation (18 atoms, 5×5×5 k-mesh, spin-polarised, 6 steps): 67 s on 16 vCPUs (AMD EPYC).", "r²SCAN single point with band energies (18 atoms, 7×7×7 k-mesh, bands at 122 k-points, spin-polarised): 3.1 min on 16 vCPUs (AMD EPYC).", "r²SCAN single point with density of states (18 atoms, 48 k-points, 384-point k-mesh for the density of states, spin-polarised): 34 s on 16 vCPUs (AMD EPYC).", "r²SCAN+SOC single point with density of states (18 atoms, 48 k-points, 384-point k-mesh for the density of states): 5.5 min on 16 vCPUs (AMD EPYC).", "r²SCAN+SOC single point with band energies (18 atoms, 48 k-points, bands at 11 k-points): 5.2 min on 16 vCPUs (AMD EPYC).", "Together these used 5.5 vCPU-hours and 3 s of an H100."]}}